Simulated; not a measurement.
{"formula": "Sr6Mg3Zn", "space_group": "P2_1/m", "property": "electric field gradients and quadrupole couplings", "method": {"name": "r²SCAN", "program": "dft", "known_error": "In our tests on 74 crystals, 83 quadrupole couplings of various elements lay typically 10% from the measured ones, and within 25% four times in five, though small ones can be far off."}, "notes": ["The gradients are for atoms at rest. Vzz is the tensor's principal value of largest size. A coupling is the size of eQVzz/h, for the isotope's tabulated quadrupole moment Q (Stone, IAEA, INDC(NDS)-0833, 2021). A site's number counts its element's sites in the structure's order."], "caution": "Some of these results are doubtful; see the notes after them.", "values": {"sites": {"Sr1": {"Vzz_1e21_V_per_m2": -1.22, "asymmetry": 0.01, "isotope": "87Sr", "quadrupole_coupling_size_MHz": 9.01, "highest_NQR_line_MHz": 1.5}, "Sr2": {"Vzz_1e21_V_per_m2": 0.93, "asymmetry": 0.64, "isotope": "87Sr", "quadrupole_coupling_size_MHz": 6.89, "highest_NQR_line_MHz": 1.11}, "Sr3": {"Vzz_1e21_V_per_m2": 1.82, "asymmetry": 0.81, "isotope": "87Sr", "quadrupole_coupling_size_MHz": 13.4, "highest_NQR_line_MHz": 2.11}, "Sr4": {"Vzz_1e21_V_per_m2": 2.07, "asymmetry": 0.03, "isotope": "87Sr", "quadrupole_coupling_size_MHz": 15.3, "highest_NQR_line_MHz": 2.55}, "Sr5": {"Vzz_1e21_V_per_m2": 1.94, "asymmetry": 0.84, "isotope": "87Sr", "quadrupole_coupling_size_MHz": 14.3, "highest_NQR_line_MHz": 2.24}, "Sr6": {"Vzz_1e21_V_per_m2": -2.54, "asymmetry": 0.3, "isotope": "87Sr", "quadrupole_coupling_size_MHz": 18.7, "highest_NQR_line_MHz": 3.09}, "Mg1": {"Vzz_1e21_V_per_m2": 0.06, "asymmetry": 0.91, "isotope": "25Mg", "quadrupole_coupling_size_MHz": 0.279, "highest_NQR_line_MHz": 0.075}, "Mg2": {"Vzz_1e21_V_per_m2": 0.39, "asymmetry": 0.25, "isotope": "25Mg", "quadrupole_coupling_size_MHz": 1.86, "highest_NQR_line_MHz": 0.55}, "Mg3": {"Vzz_1e21_V_per_m2": 0.39, "asymmetry": 0.54, "isotope": "25Mg", "quadrupole_coupling_size_MHz": 1.89, "highest_NQR_line_MHz": 0.538}, "Zn": {"Vzz_1e21_V_per_m2": -1.51, "asymmetry": 0.56, "Vzz_axis": "along b", "isotope": "67Zn", "quadrupole_coupling_size_MHz": 4.46, "highest_NQR_line_MHz": 1.27}}}, "structure": {"cell": {"a": 10.196, "b": 5.947, "c": 13.723, "beta": 110.88}, "sites": [["Sr", "2e", 0.0123, 0.25, 0.1445], ["Sr", "2e", 0.2669, 0.25, 0.5048], ["Sr", "2e", 0.4847, 0.25, 0.3372], ["Sr", "2e", 0.5892, 0.25, 0.0876], ["Sr", "2e", 0.7193, 0.25, 0.8471], ["Sr", "2e", 0.9696, 0.25, 0.6486], ["Mg", "2e", 0.2049, 0.25, 0.9559], ["Mg", "2e", 0.3368, 0.25, 0.7741], ["Mg", "2e", 0.8385, 0.25, 0.3552], ["Zn", "2e", 0.6268, 0.25, 0.5903]], "relaxed_in": "r²SCAN", "starting_structure": "a calculated one from the Alexandria database"}, "ground_state": {"method": "r²SCAN", "program": "dft", "energy_above_hull_meV_per_atom": 56, "magnetic_order": "none"}, "notes_on_the_results": {"notes": ["At Sr1, Sr2, Sr3, Sr4, Sr5, Sr6, Mg1, Mg2 and Mg3, a coarser mesh of k-points may change the gradient by up to a quarter, or by 0.04 × 10²¹ V/m² where it is small.", "Where the asymmetry is near 1, Vzz's sign and axis say little."]}, "run_times": {"this_property": ["r²SCAN single point with electric field gradients, 2 runs (20 atoms): 17 s (120 k-points) and 30 s (240 k-points) on 16 vCPUs (AMD EPYC)."]}}